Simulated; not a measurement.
{"formula": "ThRuH3", "space_group": "Cmcm", "property": "Bader charges", "method": {"name": "r²SCAN, with Bader's analysis of the density", "program": "our DFT code", "known_error": "In our tests on over 100 crystals, our DFT code's and VASP's mean charges of an element differed by 0.01 e in the median, and by about 0.3 e at most, in perchlorates, where our DFT code's match a calculation with all the electrons."}, "notes": ["Sites are numbered by element in the order of the structure's list, and are given only where an element's atoms differ by 0.05 e or more.", "A Bader charge is not an oxidation state: in a salt it's usually smaller, and in an alloy it also counts how the atoms share the space.", "Our own script averages the atoms' charges, and gives any maximum of the density on a bond between two like atoms of a non-metal or metalloid to those atoms.", "Electrons between the atoms, as in an electride, count as an atom's unless the density has a maximum there.", "The values leave out spin–orbit coupling."], "structure": {"cell": {"a": 3.971, "b": 11.641, "c": 4.814}, "sites": [["Th", "4c", 0, 0.1254, 0.25], ["Ru", "4c", 0, 0.4153, 0.25], ["H", "4c", 0, 0.9144, 0.25], ["H", "8f", 0, 0.3116, 0.5017]], "relaxed_in": "r²SCAN", "starting_structure": "a calculated one from the Alexandria database"}, "values": {"mean_charges_e": {"Th": 2.07, "Ru": -0.6, "H": -0.49}, "charges_of_unlike_sites_e": {"H1": -0.44, "H2": -0.52}, "mean_basin_volumes_Å3": {"Th": 19.8, "Ru": 19.2, "H": 5.6}}, "ground_state": {"method": "r²SCAN", "program": "our DFT code", "energy_above_hull_meV_per_atom": 0, "magnetic_order": "none"}, "run_times": {"this_property": ["Our DFT code, r²SCAN single point with Bader charges (10 atoms, 756 k-points): 10 s on 4 vCPUs (AMD EPYC)."]}}